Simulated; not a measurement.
{"formula": "Eu2Mn(BO3)2", "space_group": "C2/m", "property": "effective masses", "method": {"name": "r²SCAN+U without spin–orbit coupling or phonons, as the bare bands' conductivity masses, averaged over each edge's carriers at 300 K", "program": "The DFT code and BoltzTraP2 26.3.1"}, "notes": ["A carrier's mass is the harmonic mean over directions.", "The distance to the next band is the least at one k-point, among the states within 0.1 eV of the edge.", "A density-of-states mass is that of one band with both spins which would hold as many carriers.", "Spin–orbit coupling on its heavy atoms can change the masses markedly.", "The moments are held in their order, which a real crystal may have lost at 300 K. Another order, even of nearly the same energy, can halve or double a heavy mass.", "Values are capped at 50 mₑ. A heavier mass is only rough, and the interpolation's noise can make it far too light.", "These masses can depend strongly on the U, and with the same U two codes differed by a quarter in one of our tests. Real carriers in such a crystal may hop as small polarons, which are left out.", "Coordinates of k are in the reciprocal axes of the conventional cell.", "The remaining notes are on the crystal's structure and ground state.", "r²SCAN can make the volume of a compound of divalent Eu 5% too small.", "r²SCAN puts europium's filled 4f states too high, so the real gap may be much wider than r²SCAN's.", "r²SCAN+U can choose the wrong magnetic order, or give one to a crystal that really has none."], "caution": "Some of these results are doubtful; see the notes after them.", "values": {"electron_mass_mₑ": 0.83, "electron_masses_by_direction_mₑ": {"normal to the ab plane": 0.64, "along a": 0.91, "along b": 1.0}, "electron_density_of_states_mass_mₑ": 0.52, "effective_density_of_conduction_states_at_300_K_per_cm3": 9.4e+18, "conduction_bottom_at": "Γ", "distance_to_the_next_conduction_band_of_its_spin_eV": 0.87, "distance_to_the_conduction_bottom_of_the_other_spin_eV": 0.62, "hole_mass_mₑ": 12, "hole_masses_by_direction_mₑ": {"along a": 6.2, "along b": 12, "normal to the ab plane": "over 50"}, "hole_density_of_states_mass_mₑ": 13, "effective_density_of_valence_states_at_300_K_per_cm3": 1.1e+21, "valence_top_at": "zone-boundary point k = (0, 0, 0.5)", "distance_to_the_next_valence_band_of_its_spin_eV": 0.0, "distance_to_the_valence_top_of_the_other_spin_eV": 2.48}, "structure": {"cell": {"a": 9.171, "b": 5.179, "c": 6.232, "beta": 119.11}, "sites": [["Eu", "4i", 0.2069, 0, 0.6847], ["Mn", "2a", 0, 0, 0], ["B", "4i", 0.4451, 0, 0.2422], ["O", "4i", 0.2763, 0, 0.1553], ["O", "8j", 0.0333, 0.2706, 0.2844]], "relaxed_in": "r²SCAN+U (U = 1.7 eV on Mn)", "starting_structure": "a calculated one from the Alexandria database"}, "ground_state": {"method": "r²SCAN+U", "program": "dft", "energy_above_hull_meV_per_atom": 17, "magnetic_order": "ferrimagnetic"}, "notes_on_the_results": {"notes": ["The valence band comes within 0.02 eV of its top at Γ too.", "Holes, whose edge lies at the zone-boundary point k = (0, 0, 0.5): 6.25 mₑ along a, 12.5 along b and 1300 normal to the ab plane, with a harmonic mean of 12.5. Their band comes within 0.02 eV of that edge at Γ, where the gap counts as direct. Their density-of-states mass, that of one band with both spins which would hold as many carriers as all their valleys do, is 12.7 mₑ. At the edge's own wavevector, the next band of its spin lies 0.01 eV lower. Among the states within 0.1 eV of the edge, that vertical distance falls to zero. The other spin's edge lies about 2.48 eV lower.", "The gap of these bands, 0.34 eV, is well under HSE06's, 2.24, so their edges may be other states than the real ones, or have other shapes.", "The real crystal may be a metal, without these band edges.", "r²SCAN+U puts europium's filled 4f states too high, so the holes here may be theirs where a real crystal's aren't.", "The remaining notes are on the crystal's structure and ground state.", "The lowest calculated mixture of competing phases rests on the fitted energy of Mn, with which that metal's compounds are usually off by 0.1 eV for each of its atoms, and seldom by over 0.3. Alloys and other metal-rich compounds of Mn are left out in r²SCAN+U, and one of them might lower the mixture.", "Going by its formulas, the lowest mixture of competing phases holds more trivalent Eu than the crystal does. r²SCAN binds that ion too weakly, and so puts the crystal too low against that mixture."], "on_the_method": {"known_error": "We have no test on magnets or on bands as narrow as its holes', whose masses depend strongly on the functional and the U, and whose real carriers often hop as small polarons."}}, "run_times": {"this_property": ["r²SCAN+U single point with band energies, 6 runs (11 atoms, 288 k-points, spin-polarised): from 12 s (bands at 1 k-point) to 41 s (bands at 320 k-points) on 16 vCPUs (Intel Xeon), summing to 2.1 min.", "BoltzTraP2, band interpolation and Boltzmann transport (11 atoms, 15 bands, 420 irreducible k-points): 13 s on 4 vCPUs (AMD EPYC).", "Together these used 35 vCPU-minutes."]}}